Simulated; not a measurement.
{"formula": "V6O5F19", "space_group": "P1", "property": "orbital make-up of the electronic states", "method": {"name": "r²SCAN+U+rVV10 (U = 1 eV on V), with Löwdin's projections of the states", "program": "our DFT code", "known_error": "In our tests on eleven compounds of Cr to Ni, VASP's U, which acts on other orbitals than our DFT code's, gave the d states 1 to 9 points more of the valence edge, in one made the lowest empty state another band's, and moved the d states' centre up by up to 0.4 eV and the anion's p down by up to 0.6 in the five where those were compared, while another choice of orbitals often changes a share by 10 to 60% of itself."}, "notes": ["Our DFT code projects the states on free atoms' orbitals, made orthogonal by Löwdin's method, and our own script averages over energy, so counts and shares are approximate.", "A shell's centre is the mean energy of the middle 80% of its filled states, over all its element's atoms, and its marks are the means around their 10% and 90% points. Its count includes its share of the bonds, so a formally empty shell has one too.", "What a shell has below the lowest energy that is counted, as in the 2s bands of N, O and F, is left out, so its count can be short.", "Energies are from the valence-band top, and states are counted down to −12 eV. A shell may have gaps between its marks, so its centre is a mean and needn't be a level. Weight in a distant band can pull a mark far out, and the centre too.", "The U lowers the filled states of the shell that it acts on and raises the empty ones, so these figures depend on its size.", "The shares of the highest filled and the lowest empty state are means over any states that are degenerate with them. Those within 0.3 eV can differ, since a flatter band nearby can outweigh that state.", "The rest of the states lies in shells that aren't named, such as most elements' outer s, or in no orbital, as between the atoms. Most metals' empty p shells aren't projected on, so their neighbours' counts and shares take in part of that weight.", "The remaining notes are on the crystal's structure and ground state.", "In our tests on five chlorides and bromides, the gap in r²SCAN with a U was up to 1.5 eV too narrow. We have tested no fluoride, whose gap may be several eV too narrow.", "r²SCAN+U+rVV10 can choose the wrong magnetic order, or give one to a crystal that really has none.", "A U can give moments to a compound with one d electron that really has none, as it does the metal SrVO₃, and VO₂, whose ions really pair."], "caution": "The crystal's structure or ground state is in some doubt; see the notes after the results.", "values": {"filled_shells": {"V 3d": {"electrons_per_atom": 2.7, "centre_eV": -4.66, "lower_mark_eV": -6.0, "upper_mark_eV": -2.2}, "O 2p": {"electrons_per_atom": 4.5, "centre_eV": -3.34, "lower_mark_eV": -5.4, "upper_mark_eV": -1.8}, "F 2p": {"electrons_per_atom": 5.5, "centre_eV": -3.84, "lower_mark_eV": -5.7, "upper_mark_eV": -2.4}}, "shares_within_0.3_eV_of_the_valence_band_top_percent": {"V 3d": 73, "F 2p": 25, "O 2p": 1, "the rest": 2}, "shares_within_0.3_eV_of_the_conduction_band_bottom_percent": {"V 3d": 77, "F 2p": 19, "O 2p": 2, "the rest": 2}, "shares_of_the_highest_filled_state_percent": {"V 3d": 71, "F 2p": 25, "O 2p": 2, "the rest": 2}, "shares_of_the_lowest_empty_state_percent": {"V 3d": 79, "F 2p": 20, "the rest": 1}}, "structure": {"cell": {"a": 5.505, "b": 5.507, "c": 12.14, "alpha": 76.87, "beta": 89.38, "gamma": 87.35}, "sites": [["V", "1a", 0, 0, 0], ["V", "1a", -0.0109, 0.2305, 0.3341], ["V", "1a", 0.4604, 0.7014, 0.3342], ["V", "1a", 0.4581, 0.0473, 0.6665], ["V", "1a", 0.5542, 0.5075, 1.0001], ["V", "1a", 0.958, 0.5478, 0.6666], ["O", "1a", 0.2624, 0.5007, 0.3343], ["O", "1a", 0.2659, 0.8465, 0.6666], ["O", "1a", 0.7529, 0.709, 1.0003], ["O", "1a", 0.764, 0.3486, 0.6668], ["O", "1a", 0.789, 0.2113, 0.9995], ["F", "1a", 0.0159, 0.9854, 0.8584], ["F", "1a", 0.0194, 0.6664, 0.524], ["F", "1a", 0.027, 0.3323, 0.1895], ["F", "1a", 0.2524, 0.9827, 0.3354], ["F", "1a", 0.251, 0.3307, 0.6648], ["F", "1a", 0.2731, 0.6784, 0.0008], ["F", "1a", 0.2622, 0.1664, 0], ["F", "1a", 0.5213, 0.4951, 0.8591], ["F", "1a", 0.5241, 0.1615, 0.524], ["F", "1a", 0.5144, 0.8299, 0.1923], ["F", "1a", 0.519, 0.6848, 0.4761], ["F", "1a", 0.5229, 0.3518, 0.1409], ["F", "1a", 0.5183, 0.0241, 0.8091], ["F", "1a", 0.7643, 0.0076, 0.3337], ["F", "1a", 0.7456, 0.4962, 0.3327], ["F", "1a", 0.7527, 0.8307, 0.6685], ["F", "1a", 1.0141, 0.8461, 0.1419], ["F", "1a", 1.0252, 0.5179, 0.809], ["F", "1a", 1.0226, 0.1916, 0.4788]], "relaxed_in": "r²SCAN+U+rVV10 (U = 1 eV on V)", "starting_structure": "a calculated one from the Materials Project"}, "ground_state": {"method": "r²SCAN+U+rVV10", "program": "our DFT code", "energy_above_hull_meV_per_atom": 19, "magnetic_order": "antiferromagnetic"}, "notes_on_the_results": {"notes": ["The remaining notes are on the crystal's structure and ground state.", "The crystal's relaxation moved far from the starting structure.", "The electrons with a U may settle in several states, and this is the lowest that a search found in this cell."]}, "run_times": {"this_property": ["Our DFT code, r²SCAN+U+rVV10 single point with density of states (60 atoms, 48 k-points, 280-point k-mesh for the density of states, spin-polarised): 18 min on 16 vCPUs (Intel Xeon)."]}}